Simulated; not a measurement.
{"step": "Co(tmeda)* + O* → Co(CH3N(CH3)CH2CHN(CH3)CH3)* + OH*", "abbreviations": {"tmeda": "tetramethylethylenediamine, C6H16N2"}, "face": "Co(0001)", "about": "Part of a network of reactions for the thermal atomic layer deposition of Co on itself. The slab was cut from the crystal at rev-vdW-DF2's lattice (a = 2.478, c = 4.003 Å), and is 6.0 Å thick, with its lowest 50% of atoms held. It's a magnet in rev-vdW-DF2, with up to 1.7 μB on an atom, and the learned potentials that proposed its structures take no spin. In rev-vdW-DF2's tests of this slab with Cl, CO and an adatom, a finer k-mesh than the energies' moved an energy of adsorption by up to 0.02 eV (1.2%), a wider cell (where the site was the same) by 0.01 eV (0.7%), and more held layers by 0.02 eV (0.9%), where the percentages are of those energies' mean size. r²SCAN+rVV10 makes the clean slab a stronger magnet than rev-vdW-DF2 does (1.80 μB an atom against 1.67), and can stand apart on it: counted from CH₄ and H₂, it puts a C atom 0.67 eV higher, against at most 0.13 on the pure metals without spin.", "method": "Plane-wave PAW DFT in our DFT code. rev-vdW-DF2 made the structures and vibrations, from starts that learned potentials proposed, and r²SCAN+rVV10, optB88-vdW and RPBE are single points on those structures. optB88-vdW is close kin to rev-vdW-DF2, so their agreement shows little, and RPBE has no dispersion, so it binds large fragments too weakly. A star marks what is adsorbed. Each fragment is alone in its cell on a clean face, where a film that grows is crowded and rough. Energies are electronic, with no zero-point energy unless they say so. The slab is Co100, with its lowest 50 atoms held, in a cell of 1.33 nm² by 25 Å, with a dipole correction. Its k-mesh is 2×2 shifted for structures and 2×2 shifted for energies, which are extrapolated from a Gaussian smearing of 0.2 eV. Each energy had a search for lower electronic states. rev-vdW-DF2's also tested for a magnet, and the other methods have spin only where it found one. Wavenumbers are with the slab held still, so by the reduced mass the stretch of a bond to one of its atoms is too low, by up to about half where that atom is much the lighter. Reactants and products are each at their lowest found, and apart, from runs that aren't among those timed here. Atoms count as bonded within 1.22 times the sum of their covalent radii plus 0.1 Å, and hollows of different stacking aren't told apart.", "search": "The learned potential PET-MAD began 36 scans and 80 guesses with the bonds half made, and refined the lowest, which it also tried at 24 other places. Another learned potential climbed from 32 copies of the lowest tops. DFT tried 4 of the lowest paths, and a lower one may exist. Moves between sites and conformers are taken to be faster than the step. One calculator jumped between all these structures, which is the likely cause of any warning on its trajectory's energy.", "known_errors": ["Against 15 barriers of small molecules on Ru, Rh, Ir and NiAl, derived from measurements (three are those of functionals that match molecular beams, one of them RPBE), the mean absolute error was 0.41 eV (46% of the mean size) in rev-vdW-DF2, 0.50 (55%) in r²SCAN+rVV10, 0.35 (39%) in optB88-vdW and 0.16 (18%) in RPBE. On average rev-vdW-DF2 put the 7 from the gas 0.56 eV (77%) too low, the 5 splittings on the surface 0.29 eV (31%) too low and the 3 recombinations 0.28 eV (22%) too high. In rev-vdW-DF2, 29 differences between them of over 0.2 eV (0.87 on average) were 58% off, and 86% had the right sign. So rev-vdW-DF2 missed our pass mark (0.2 eV and 25%, with differences under 50% off and 85% right in sign). RPBE met it. Trends between faces are barely tested. No measured case had a halogen, a precursor or a large ligand, or was on Mo or a silicide.", "In all 26 whole reactions that were checked against tabulated enthalpies (of metal halides, carbonyls and RuO₄), all four methods put the way from the gaseous precursor to the film too far uphill, by a mean 1.6 to 1.9 eV a molecule (47% to 57% of the mean size). Their spread doesn't show this error, and how it's shared among the steps is unknown.", "A random 162 steps were searched again on PET-MAD alone, about three times as hard and from another seed. In rev-vdW-DF2 its top was over 0.1 eV lower (about 14% of a typical barrier) in 24, and that much higher in 11. Only 10 of the lower ones were converged saddles that lead to the products, and those were at most 0.5 eV lower.", "As a test of the program alone, VASP made r²SCAN+rVV10 single points on the same structures for 1099 steps of smaller fragments without spin. Its barriers differed from our DFT code's by a mean 0.004 eV (0.6% of their mean size), and by at most 0.03."], "outcome": "The top is a saddle that was converged on DFT's forces, with a negative curvature along its mode. DFT relaxations from its two sides gave the structures before and after it. Those could stop at 0.05 eV/Å, so either may be a shelf and no true minimum.", "top_above_the_reactants_eV": {"rev-vdW-DF2": 1.8, "r²SCAN+rVV10": 1.78, "optB88-vdW": 1.87, "RPBE": 1.98, "range": "0.20 eV, 11% of their mean size (0.09 eV without RPBE)"}, "reaction_energy_eV": {"rev-vdW-DF2": 0.69, "r²SCAN+rVV10": 0.63, "optB88-vdW": 0.79, "RPBE": 1.27, "range": "0.64 eV, 76% of their mean size (0.16 eV without RPBE)", "signs": "agree"}, "rates": {"about": "By transition-state theory, at kT/h over the highest in free energy of the top and the two sides, with no tunnelling, diffusion or count of equivalent paths. Where two fragments meet, a constant is per site, and is to be multiplied by both coverages. The adsorbate's atoms vibrate harmonically on a rigid slab, with imaginary modes and those under 50 cm⁻¹ raised to that, which understates the entropy of what is loosely bound.", "°C": [200, 300, 400], "forward": {"rev-vdW-DF2_zero_point_change_to_the_top_eV": -0.19, "rev-vdW-DF2_prefactor_over_the_top_at_300_°C_per_s": "4.0e+12", "log10_rate_constant_per_s": {"rev-vdW-DF2": [-4.5, -1.5, 0.7], "r²SCAN+rVV10": [-4.3, -1.3, 0.8], "optB88-vdW": [-5.3, -2.1, 0.1], "RPBE": [-6.4, -3.1, -0.7], "range": [2.1, 1.8, 1.5], "range_without_RPBE": [1.0, 0.8, 0.7]}}, "backward": {"rev-vdW-DF2_zero_point_change_to_the_top_eV": -0.13, "rev-vdW-DF2_prefactor_over_the_top_at_300_°C_per_s": "1.9e+13", "log10_rate_constant_per_s": {"rev-vdW-DF2": [2.8, 4.7, 6.0], "r²SCAN+rVV10": [2.3, 4.3, 5.6], "optB88-vdW": [3.1, 4.9, 6.2], "RPBE": [7.1, 8.2, 9.0], "range": [4.8, 3.9, 3.4], "range_without_RPBE": [0.8, 0.6, 0.6]}}}, "in_rev-vdW-DF2": {"apart": {"Co(tmeda)*": "Co to 3 Co", "O*": "O to 3 Co", "Co(CH3N(CH3)CH2CHN(CH3)CH3)*": "Co to 3 Co; N to 1 Co; C to 1 Co", "OH*": "O to 3 Co"}, "along_the_path": {"before": {"eV_against_the_top_on_the_structures_mesh": -1.7, "parting_C11–H13_Å": 1.1, "forming_H13–O26_Å": 3.7, "bonded": "Co to 3 Co; O to 3 Co"}, "top": {"eV_against_the_top_on_the_structures_mesh": 0.0, "parting_C11–H13_Å": 1.66, "forming_H13–O26_Å": 1.13, "bonded": "Co to 3 Co; O to 3 Co"}, "after": {"eV_against_the_top_on_the_structures_mesh": -0.41, "parting_C11–H13_Å": 2.85, "forming_H13–O26_Å": 0.98, "bonded": "Co to 3 Co; O to 2 Co"}}, "at_the_top": {"bonds_to_the_slab_Å": {"Co1–Co(s)": [2.31, 2.33, 2.34], "O26–Co(s)": [1.96, 1.97, 1.99]}, "own_bonds_Å": {"Co1–N6": 2.08, "C2–N6": 1.47, "N6–C7": 1.47, "Co1–C11": 2.28, "N6–C11": 1.47, "C11–C14": 1.5, "Co1–N17": 2.2, "C14–N17": 1.5, "N17–C18": 1.47, "N17–C22": 1.47}, "bader_charge_e": -0.39, "bader_charges_e": {"Co1": 0.45, "C2": 0.31, "N6": -0.98, "C7": 0.3, "C11": 0.03, "C14": 0.29, "N17": -0.95, "C18": 0.31, "C22": 0.29, "O26": -1.09}, "work_function_eV": {"clean": 5.22, "with_it": 3.74}, "d_band_centre_of_the_bonded_atoms_when_clean_eV": -1.39, "moment_of_the_cell_μB": {"clean": 165.6, "with_it": 167.36}, "largest_move_of_a_slab_atom_Å": 0.11, "wavenumbers_cm-1": "653i 52 60 80 85 97 119 147 152 188 192 212 222 236 262 286 296 310 322 350 368 411 420 447 453 481 515 635 767 793 898 920 963 982 1004 1012 1048 1071 1073 1112 1129 1147 1159 1172 1216 1221 1260 1276 1300 1318 1373 1377 1404 1407 1412 1415 1420 1427 1434 1438 1442 1452 1460 2863 2867 2889 2892 2902 2911 2921 2945 2968 2983 2991 2996 3007 3034 3071", "structure_Å": "Co1 0.00 0.00 1.85; C2 1.53 -1.11 4.29; H3 1.60 -0.04 4.51; H4 2.47 -1.43 3.84; H5 1.37 -1.66 5.24; N6 0.45 -1.39 3.33; C7 0.50 -2.82 3.00; H8 1.47 -3.08 2.55; H9 0.34 -3.43 3.91; H10 -0.31 -3.07 2.29; C11 -0.94 -1.01 3.67; H12 -1.47 -1.83 4.19; H13 -1.92 -1.22 2.35; C14 -1.01 0.31 4.39; H15 -0.34 0.38 5.26; H16 -2.04 0.46 4.77; N17 -0.67 1.40 3.42; C18 0.33 2.37 3.91; H19 0.52 3.10 3.12; H20 -0.04 2.89 4.81; H21 1.27 1.87 4.14; C22 -1.90 2.13 3.08; H23 -2.65 1.44 2.65; H24 -2.33 2.60 3.98; H25 -1.68 2.91 2.33; O26 -2.52 -1.49 1.44; Co(s) -1.28 -0.74 0.07; Co(s) 1.27 -0.75 0.04; Co(s) -0.01 1.46 0.02; Co(s) -2.49 -2.91 0.09; Co(s) -3.76 -0.72 0.11"}}, "notes": ["Whatever has over nine atoms other than H is in a wider cell than the rest. Each energy is taken against its own cell's clean slab."], "run_times": ["a search for a fragment's poses with the learned potential PET-MAD (125 atoms): 1,121 s on 16 vCPUs (AMD EPYC).", "a search for a step's saddles with the learned potential PET-MAD (126 atoms): 9,951 s on 16 vCPUs (Intel Xeon).", "rev-vdW-DF2 search for a saddle and its ends in our DFT code, with the learned potential PET-MAD choosing the steps, 2 runs (126 atoms): 3,072 to 14,282 s each on 16 vCPUs (AMD EPYC, Intel Xeon).", "rev-vdW-DF2 relaxation of a slab in our DFT code (100 atoms): 225 s on 16 vCPUs (AMD EPYC).", "rev-vdW-DF2 single point on a slab in our DFT code, with a search for lower electronic states, 3 runs (100 to 126 atoms): 481 to 685 s each on 16 vCPUs (Intel Xeon).", "r²SCAN+rVV10 single point on a slab in our DFT code, with a search for lower electronic states, 2 runs (100 to 126 atoms): 836 to 932 s each on 16 vCPUs (Intel Xeon).", "optB88-vdW single point on a slab in our DFT code, with a search for lower electronic states, 2 runs (100 to 126 atoms): 289 to 333 s each on 16 vCPUs (AMD EPYC).", "RPBE single point on a slab in our DFT code, with a search for lower electronic states, 2 runs (100 to 126 atoms): 297 to 954 s each on 16 vCPUs (AMD EPYC, Intel Xeon).", "searches for saddles and their ends with a learned potential, and not DFT (126 atoms): 36 s on one shared H100.", "rev-vdW-DF2 force constants of an adsorbate by finite differences in our DFT code, 5 runs (126 atoms): 2,199 to 5,224 s each on 16 vCPUs (AMD EPYC, Intel Xeon)."]}